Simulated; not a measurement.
{"material": "amorphous Sr₀.₆Ca₀.₄O₁ on GaN", "family": "amorphous insulators on GaN and silicon carbide", "design": {"channel": "GaN", "host": "Sr", "guest": "Ca", "share": 0.4, "nitrogen": 0}, "what": "one periodic stack of amorphous Sr₀.₆Ca₀.₄O₁ and GaN(0001), with two interfaces", "formula": "Ca22Ga120Sr33H18N120O64", "method": "Quenched from the melt with the learned potential PET-MAD, and partly relaxed in r²SCAN with the channel's inner planes held. The barriers use this stack's line-up, HSE06 edges for the channel, and dielectric-dependent PBE0 edges for the vibrating glass. The channel is two mirrored halves, whose backs are capped with hydrogen and face each other across a gap.", "check_against_measurements": {"summary": "Barriers for holes were compared with 18 photoemission values from three groups, mostly of simple oxides on GaN. A change of insulator within one group's values was 0.63 eV off, against 1.03 eV for predicting no change, but among the metal oxides alone it was hardly better than predicting no change. Barriers for electrons failed the same check (1.6 eV off, no better than no change), and oxynitrides, the interface's own dipole and the other properties are unchecked.", "properties": {"barrier for holes": {"bar": "missed, with an error in a change of 0.63 eV, where 0.5 was allowed and predicting no change gives 1.03", "least_change_taken_as_resolved": "0.65 eV"}}, "failed": {"barrier for electrons": "an error in a change of 1.63 eV, against a bar of 0.50 and 1.60 for predicting no change"}}, "known_limit": "Against 12 measured cases on GaN and SiC, ten of this method's conduction edges were within about 0.8 eV, as often high as low. MgO's was about 3 eV too low, and that of an oxide of Al and Ti 1.5 eV too high. So a change in the barrier for electrons between insulators was no better than predicting none.", "caveats": ["By our own rule, a cell is partly crystallised if its cations' strongest Bragg peak is over half a perfect crystal's. Glassy ones have 0.15 to 0.4 of it, and some lie between.", "The hybrid's gaps of these glasses can miss those of real films by about 2 eV either way. Silica's is 9.9 eV against a measured 8.9 (Afanas'ev and Stesmans, 2000), and MgO's barriers on GaN are 2.3 eV for holes and 0.1 for electrons, against a measured 1.2 and 2.8 (Supardan and colleagues, 2019)."], "quench_ps": 13.8, "partly_crystallised": false, "strongest_bragg_peak_of_the_cations": 0.226, "barriers_ev": {"electrons": 1.38, "holes": -0.268}, "r2scan_gap_at_one_k_point_ev": 1.242, "largest_force_left_ev_angstrom": 0.065, "structure_from_learned_potential": {"lattice_angstrom": [[9.567, 5.524, 0.0], [-9.567, 5.524, 0.0], [0.0, 0.0, 52.11]], "sites_fractional": [["Ga", 0.0011, 0.4879, 0.539], ["Ga", 0.154, 0.8166, 0.5417], ["Ga", 0.9942, 0.0043, 0.5401], ["Ga", 0.1706, 0.3325, 0.5406], ["Ga", 0.3389, 0.6816, 0.5394], ["Ga", 0.3368, 0.1667, 0.5401], ["Ga", 0.4984, 0.5025, 0.5308], ["Ga", 0.6705, 0.8306, 0.5422], ["Ga", 0.4993, 0.9983, 0.5314], ["Ga", 0.6697, 0.3488, 0.5416], ["Ga", 0.8362, 0.6681, 0.5316], ["Ga", 0.8189, 0.1583, 0.5405], ["N", 0.1633, 0.6612, 0.5263], ["N", 0.3254, 0.9909, 0.5276], ["N", 0.1696, 0.1654, 0.5273], ["N", 0.3329, 0.5074, 0.5266], ["N", 0.5098, 0.8365, 0.5254], ["N", 0.4996, 0.3348, 0.5261], ["N", 0.6682, 0.6664, 0.5247], ["N", 0.827, 0.9963, 0.5266], ["N", 0.661, 0.1759, 0.5266], ["N", 0.838, 0.501, 0.5261], ["N", 0.0003, 0.8385, 0.5263], ["N", 0.9965, 0.3192, 0.5266], ["Ga", 0.1657, 0.6662, 0.4891], ["Ga", 0.3299, 0.9985, 0.4887], ["Ga", 0.1666, 0.1667, 0.4896], ["Ga", 0.3299, 0.5004, 0.4882], ["Ga", 0.5015, 0.8316, 0.488], ["Ga", 0.5002, 0.331, 0.4881], ["Ga", 0.6674, 0.669, 0.4869], ["Ga", 0.8326, 0.9997, 0.4895], ["Ga", 0.6687, 0.1698, 0.4884], ["Ga", 0.8342, 0.4981, 0.4881], ["Ga", 0.0027, 0.8369, 0.4884], ["Ga", 0.9995, 0.3305, 0.4893], ["N", 0.0, 0.5, 0.4763], ["N", 0.1667, 0.8333, 0.4763], ["N", 0.0, 0.0, 0.4763], ["N", 0.1667, 0.3333, 0.4763], ["N", 0.3333, 0.6667, 0.4763], ["N", 0.3333, 0.1667, 0.4763], ["N", 0.5, 0.5, 0.4763], ["N", 0.6667, 0.8333, 0.4763], ["N", 0.5, 0.0, 0.4763], ["N", 0.6667, 0.3333, 0.4763], ["N", 0.8333, 0.6667, 0.4763], ["N", 0.8333, 0.1667, 0.4763], ["Ga", 0.0, 0.5, 0.4387], ["Ga", 0.1667, 0.8333, 0.4387], ["Ga", 0.0, 0.0, 0.4387], ["Ga", 0.1667, 0.3333, 0.4387], ["Ga", 0.3333, 0.6667, 0.4387], ["Ga", 0.3333, 0.1667, 0.4387], ["Ga", 0.5, 0.5, 0.4387], ["Ga", 0.6667, 0.8333, 0.4387], ["Ga", 0.5, 0.0, 0.4387], ["Ga", 0.6667, 0.3333, 0.4387], ["Ga", 0.8333, 0.6667, 0.4387], ["Ga", 0.8333, 0.1667, 0.4387], ["N", 0.1667, 0.6667, 0.4265], ["N", 0.3333, 1.0, 0.4265], ["N", 0.1667, 0.1667, 0.4265], ["N", 0.3333, 0.5, 0.4265], ["N", 0.5, 0.8333, 0.4265], ["N", 0.5, 0.3333, 0.4265], ["N", 0.6667, 0.6667, 0.4265], ["N", 0.8333, 1.0, 0.4265], ["N", 0.6667, 0.1667, 0.4265], ["N", 0.8333, 0.5, 0.4265], ["N", 0.0, 0.8333, 0.4265], ["N", 1.0, 0.3333, 0.4265], ["Ga", 0.1667, 0.6667, 0.3889], ["Ga", 0.3333, 1.0, 0.3889], ["Ga", 0.1667, 0.1667, 0.3889], ["Ga", 0.3333, 0.5, 0.3889], ["Ga", 0.5, 0.8333, 0.3889], ["Ga", 0.5, 0.3333, 0.3889], ["Ga", 0.6667, 0.6667, 0.3889], ["Ga", 0.8333, 1.0, 0.3889], ["Ga", 0.6667, 0.1667, 0.3889], ["Ga", 0.8333, 0.5, 0.3889], ["Ga", 0.0, 0.8333, 0.3889], ["Ga", 1.0, 0.3333, 0.3889], ["N", 0.0, 0.5, 0.3766], ["N", 0.1667, 0.8333, 0.3766], ["N", 0.0, 0.0, 0.3766], ["N", 0.1667, 0.3333, 0.3766], ["N", 0.3333, 0.6667, 0.3766], ["N", 0.3333, 0.1667, 0.3766], ["N", 0.5, 0.5, 0.3766], ["N", 0.6667, 0.8333, 0.3766], ["N", 0.5, 0.0, 0.3766], ["N", 0.6667, 0.3333, 0.3766], ["N", 0.8333, 0.6667, 0.3766], ["N", 0.8333, 0.1667, 0.3766], ["Ga", 0.0, 0.5, 0.3391], ["Ga", 0.1667, 0.8333, 0.3391], ["Ga", 0.0, 0.0, 0.3391], ["Ga", 0.1667, 0.3333, 0.3391], ["Ga", 0.3333, 0.6667, 0.3391], ["Ga", 0.3333, 0.1667, 0.3391], ["Ga", 0.5, 0.5, 0.3391], ["Ga", 0.6667, 0.8333, 0.3391], ["Ga", 0.5, 0.0, 0.3391], ["Ga", 0.6667, 0.3333, 0.3391], ["Ga", 0.8333, 0.6667, 0.3391], ["Ga", 0.8333, 0.1667, 0.3391], ["N", 0.1667, 0.6667, 0.3268], ["N", 0.3333, 1.0, 0.3268], ["N", 0.1667, 0.1667, 0.3268], ["N", 0.3333, 0.5, 0.3268], ["N", 0.5, 0.8333, 0.3268], ["N", 0.5, 0.3333, 0.3268], ["N", 0.6667, 0.6667, 0.3268], ["N", 0.8333, 1.0, 0.3268], ["N", 0.6667, 0.1667, 0.3268], ["N", 0.8333, 0.5, 0.3268], ["N", 0.0, 0.8333, 0.3268], ["N", 1.0, 0.3333, 0.3268], ["H", 0.3333, 1.0, 0.3072], ["H", 0.1667, 0.1667, 0.3072], ["H", 0.3333, 0.5, 0.3072], ["H", 0.5, 0.8333, 0.3072], ["H", 0.6667, 0.6667, 0.3072], ["H", 0.6667, 0.1667, 0.3072], ["H", 0.8333, 0.5, 0.3072], ["H", 0.0, 0.8333, 0.3072], ["H", 1.0, 0.3333, 0.3072], ["Ga", 0.9998, 0.5058, 0.9967], ["Ga", 0.1696, 0.8364, 0.996], ["Ga", 0.0007, 0.0134, 0.0016], ["Ga", 0.1619, 0.33, 0.0076], ["Ga", 0.3284, 0.6626, 0.9975], ["Ga", 0.3404, 0.1662, 0.9983], ["Ga", 0.5001, 0.4936, 0.9983], ["Ga", 0.6593, 0.8314, 0.999], ["Ga", 0.5071, 0.0025, 0.0106], ["Ga", 0.6719, 0.3229, 0.9993], ["Ga", 0.8294, 0.674, 0.9958], ["Ga", 0.8501, 0.158, 0.0019], ["N", 0.1657, 0.6686, 0.0108], ["N", 0.3359, 0.9999, 0.0122], ["N", 0.175, 0.1685, 0.0134], ["N", 0.3329, 0.4982, 0.0117], ["N", 0.4926, 0.8267, 0.0132], ["N", 0.5055, 0.3298, 0.0117], ["N", 0.6612, 0.6647, 0.011], ["N", 0.8265, 0.9871, 0.0147], ["N", 0.6818, 0.1637, 0.0143], ["N", 0.832, 0.5036, 0.0099], ["N", 0.0035, 0.841, 0.0097], ["N", 0.9984, 0.3386, 0.0128], ["Ga", 0.1666, 0.6671, 0.0485], ["Ga", 0.3295, 0.9993, 0.0503], ["Ga", 0.168, 0.1651, 0.051], ["Ga", 0.3361, 0.5023, 0.05], ["Ga", 0.4993, 0.829, 0.0508], ["Ga", 0.5009, 0.3332, 0.0491], ["Ga", 0.6671, 0.6664, 0.0487], ["Ga", 0.8317, 0.9976, 0.0511], ["Ga", 0.671, 0.1699, 0.0516], ["Ga", 0.8337, 0.5018, 0.0482], ["Ga", 0.9999, 0.8329, 0.0484], ["Ga", 0.9981, 0.3353, 0.0508], ["N", 0.0, 0.5, 0.0621], ["N", 0.1667, 0.8333, 0.0621], ["N", 0.0, 0.0, 0.0621], ["N", 0.1667, 0.3333, 0.0621], ["N", 0.3333, 0.6667, 0.0621], ["N", 0.3333, 0.1667, 0.0621], ["N", 0.5, 0.5, 0.0621], ["N", 0.6667, 0.8333, 0.0621], ["N", 0.5, 0.0, 0.0621], ["N", 0.6667, 0.3333, 0.0621], ["N", 0.8333, 0.6667, 0.0621], ["N", 0.8333, 0.1667, 0.0621], ["Ga", 0.0, 0.5, 0.0997], ["Ga", 0.1667, 0.8333, 0.0997], ["Ga", 0.0, 0.0, 0.0997], ["Ga", 0.1667, 0.3333, 0.0997], ["Ga", 0.3333, 0.6667, 0.0997], ["Ga", 0.3333, 0.1667, 0.0997], ["Ga", 0.5, 0.5, 0.0997], ["Ga", 0.6667, 0.8333, 0.0997], ["Ga", 0.5, 0.0, 0.0997], ["Ga", 0.6667, 0.3333, 0.0997], ["Ga", 0.8333, 0.6667, 0.0997], ["Ga", 0.8333, 0.1667, 0.0997], ["N", 0.1667, 0.6667, 0.112], ["N", 0.3333, 1.0, 0.112], ["N", 0.1667, 0.1667, 0.112], ["N", 0.3333, 0.5, 0.112], ["N", 0.5, 0.8333, 0.112], ["N", 0.5, 0.3333, 0.112], ["N", 0.6667, 0.6667, 0.112], ["N", 0.8333, 1.0, 0.112], ["N", 0.6667, 0.1667, 0.112], ["N", 0.8333, 0.5, 0.112], ["N", 0.0, 0.8333, 0.112], ["N", 1.0, 0.3333, 0.112], ["Ga", 0.1667, 0.6667, 0.1495], ["Ga", 0.3333, 1.0, 0.1495], ["Ga", 0.1667, 0.1667, 0.1495], ["Ga", 0.3333, 0.5, 0.1495], ["Ga", 0.5, 0.8333, 0.1495], ["Ga", 0.5, 0.3333, 0.1495], ["Ga", 0.6667, 0.6667, 0.1495], ["Ga", 0.8333, 1.0, 0.1495], ["Ga", 0.6667, 0.1667, 0.1495], ["Ga", 0.8333, 0.5, 0.1495], ["Ga", 0.0, 0.8333, 0.1495], ["Ga", 1.0, 0.3333, 0.1495], ["N", 0.0, 0.5, 0.1618], ["N", 0.1667, 0.8333, 0.1618], ["N", 0.0, 0.0, 0.1618], ["N", 0.1667, 0.3333, 0.1618], ["N", 0.3333, 0.6667, 0.1618], ["N", 0.3333, 0.1667, 0.1618], ["N", 0.5, 0.5, 0.1618], ["N", 0.6667, 0.8333, 0.1618], ["N", 0.5, 0.0, 0.1618], ["N", 0.6667, 0.3333, 0.1618], ["N", 0.8333, 0.6667, 0.1618], ["N", 0.8333, 0.1667, 0.1618], ["Ga", 0.0, 0.5, 0.1994], ["Ga", 0.1667, 0.8333, 0.1994], ["Ga", 0.0, 0.0, 0.1994], ["Ga", 0.1667, 0.3333, 0.1994], ["Ga", 0.3333, 0.6667, 0.1994], ["Ga", 0.3333, 0.1667, 0.1994], ["Ga", 0.5, 0.5, 0.1994], ["Ga", 0.6667, 0.8333, 0.1994], ["Ga", 0.5, 0.0, 0.1994], ["Ga", 0.6667, 0.3333, 0.1994], ["Ga", 0.8333, 0.6667, 0.1994], ["Ga", 0.8333, 0.1667, 0.1994], ["N", 0.1667, 0.6667, 0.2116], ["N", 0.3333, 1.0, 0.2116], ["N", 0.1667, 0.1667, 0.2116], ["N", 0.3333, 0.5, 0.2116], ["N", 0.5, 0.8333, 0.2116], ["N", 0.5, 0.3333, 0.2116], ["N", 0.6667, 0.6667, 0.2116], ["N", 0.8333, 1.0, 0.2116], ["N", 0.6667, 0.1667, 0.2116], ["N", 0.8333, 0.5, 0.2116], ["N", 0.0, 0.8333, 0.2116], ["N", 1.0, 0.3333, 0.2116], ["H", 0.3333, 1.0, 0.2312], ["H", 0.1667, 0.1667, 0.2312], ["H", 0.3333, 0.5, 0.2312], ["H", 0.5, 0.8333, 0.2312], ["H", 0.6667, 0.6667, 0.2312], ["H", 0.6667, 0.1667, 0.2312], ["H", 0.8333, 0.5, 0.2312], ["H", 0.0, 0.8333, 0.2312], ["H", 1.0, 0.3333, 0.2312], ["O", 0.4562, 0.9696, 0.621], ["O", 0.9029, 0.8838, 0.8218], ["O", 0.4102, 0.9791, 0.9126], ["Sr", 0.1981, 0.9489, 0.7125], ["O", 0.0986, 0.0122, 0.7481], ["O", 0.5288, 0.8927, 0.8631], ["Sr", 0.0682, 0.287, 0.8261], ["O", 0.0022, 0.5014, 0.9618], ["O", 0.3784, 0.2864, 0.9133], ["Sr", 0.7381, 0.9711, 0.8378], ["Ca", 0.5574, 0.3376, 0.8833], ["O", 0.3847, 0.3958, 0.7386], ["Sr", 0.2145, 0.796, 0.622], ["Sr", 0.8451, 0.2737, 0.9398], ["O", 0.0354, 0.9749, 0.9096], ["Ca", 0.2506, 0.0356, 0.9253], ["O", 0.713, 0.869, 0.6339], ["Ca", 0.6227, 0.084, 0.8885], ["Sr", 0.8366, 0.0645, 0.6621], ["O", 0.9925, 0.448, 0.5726], ["O", 0.0972, 0.787, 0.5754], ["Sr", 0.1864, 0.1175, 0.6543], ["Ca", 0.916, 0.4414, 0.8821], ["Sr", 0.748, 0.8744, 0.7811], ["Ca", 0.5795, 0.1562, 0.71], ["O", 0.3277, 0.1579, 0.9636], ["O", 0.375, 0.0753, 0.7928], ["O", 0.3884, 0.5933, 0.6202], ["O", 0.4993, 0.4667, 0.8596], ["Sr", 0.4121, 0.9038, 0.767], ["O", 0.2251, 0.8117, 0.6695], ["Ca", 0.7208, 0.2898, 0.8293], ["O", 0.7185, 0.7346, 0.7424], ["Sr", 0.9761, 0.216, 0.5959], ["Sr", 0.4497, 0.6533, 0.8549], ["O", 0.6747, 0.3158, 0.7406], ["Sr", 0.5756, 0.6368, 0.6533], ["O", 0.6479, 0.872, 0.9655], ["Ca", 0.5463, 0.3253, 0.9432], ["O", 0.1797, 0.7631, 0.7876], ["O", 0.8634, 0.0842, 0.7486], ["O", 0.6768, 0.1602, 0.6717], ["Ca", 0.4849, 0.6225, 0.7297], ["O", 0.9833, 0.0137, 0.5751], ["O", 0.6167, 0.39, 0.8061], ["Sr", 0.6661, 0.3779, 0.6529], ["O", 0.4147, 0.9387, 0.7218], ["O", 0.2102, 0.8503, 0.8514], ["O", 0.7223, 0.3424, 0.9092], ["Ca", 0.2879, 0.3822, 0.8858], ["O", 0.0667, 0.549, 0.624], ["Ca", 0.9716, 0.1473, 0.8906], ["O", 0.4791, 0.4685, 0.9636], ["O", 0.8583, 0.2121, 0.8591], ["Sr", 0.128, 0.9526, 0.7904], ["O", 0.0515, 0.668, 0.7209], ["Sr", 0.4256, 0.3718, 0.6943], ["Sr", 0.4422, 0.4157, 0.5984], ["Ca", 0.5333, 0.8175, 0.6037], ["O", 0.0524, 0.2294, 0.6412], ["O", 0.7763, 0.0596, 0.9155], ["Sr", 0.8022, 0.2347, 0.768], ["O", 0.8282, 0.7096, 0.9613], ["Sr", 0.7909, 0.562, 0.727], ["Sr", 0.1351, 0.2486, 0.7555], ["Ca", 0.1619, 0.004, 0.5894], ["O", 0.3676, 0.6131, 0.903], ["O", 0.3821, 0.587, 0.6882], ["O", 0.2233, 0.526, 0.8368], ["O", 0.6787, 0.5275, 0.6862], ["Ca", 0.4476, 0.9999, 0.6632], ["O", 0.9802, 0.1404, 0.9754], ["Ca", 0.2754, 0.717, 0.705], ["Sr", 0.1986, 0.4801, 0.6519], ["Sr", 0.4538, 0.9268, 0.9528], ["O", 0.6808, 0.068, 0.8026], ["O", 0.6547, 0.2471, 0.9674], ["O", 0.0911, 0.3324, 0.9158], ["Sr", 0.4812, 0.2924, 0.7687], ["Sr", 0.5684, 0.1483, 0.5909], ["Ca", 0.1827, 0.5559, 0.93], ["O", 0.3565, 0.7395, 0.5723], ["Ca", 0.8992, 0.9375, 0.726], ["O", 0.0792, 0.6374, 0.9048], ["Ca", 0.3004, 0.793, 0.8862], ["O", 0.1515, 0.1888, 0.8599], ["O", 0.3694, 0.1697, 0.5746], ["Ca", 0.9028, 0.552, 0.5964], ["O", 0.3343, 0.6629, 0.7509], ["Sr", 0.2341, 0.2999, 0.9482], ["O", 0.6777, 0.3931, 0.5758], ["O", 0.856, 0.5073, 0.8469], ["Ca", 0.207, 0.5436, 0.5915], ["Ca", 0.8374, 0.823, 0.606], ["O", 0.7837, 0.6096, 0.6272], ["O", 0.5365, 0.1811, 0.855], ["Ca", 0.9951, 0.6861, 0.9403], ["Sr", 0.867, 0.9471, 0.9424], ["O", 0.2097, 0.3518, 0.5751], ["Sr", 0.0603, 0.9341, 0.8626], ["O", 0.0745, 0.9152, 0.6271], ["O", 0.3457, 0.6648, 0.9627], ["Sr", 0.384, 0.259, 0.8295], ["O", 0.2479, 0.2876, 0.7964], ["O", 0.752, 0.1168, 0.5735], ["O", 0.439, 0.3523, 0.6419], ["O", 0.9931, 0.9607, 0.6857], ["O", 0.387, 0.1441, 0.6868], ["Sr", 0.3369, 0.5427, 0.7926], ["Sr", 0.9624, 0.7459, 0.6637], ["Sr", 0.4289, 0.9715, 0.8292], ["Sr", 0.7081, 0.599, 0.8282], ["O", 0.6639, 0.7712, 0.5746], ["O", 0.1914, 0.8485, 0.9611], ["Sr", 0.5334, 0.6647, 0.9378], ["Ca", 0.1089, 0.5991, 0.7585], ["O", 0.0383, 0.4, 0.7817], ["Sr", 0.089, 0.6358, 0.8269], ["O", 0.5654, 0.7174, 0.8117]]}, "structure_after_r2scan": {"lattice_angstrom": [[9.567, 5.524, 0.0], [-9.567, 5.524, 0.0], [0.0, 0.0, 52.11]], "sites_fractional": [["Ga", 0.0001, 0.4888, 0.5393], ["Ga", 0.1544, 0.8178, 0.5419], ["Ga", 0.9944, 0.006, 0.54], ["Ga", 0.1713, 0.3348, 0.5409], ["Ga", 0.3396, 0.6834, 0.539], ["Ga", 0.3378, 0.1686, 0.5402], ["Ga", 0.4994, 0.5035, 0.5316], ["Ga", 0.6696, 0.8304, 0.5422], ["Ga", 0.4989, 0.9978, 0.5331], ["Ga", 0.6701, 0.3501, 0.5413], ["Ga", 0.8368, 0.669, 0.5327], ["Ga", 0.8169, 0.1582, 0.5408], ["N", 0.1629, 0.6618, 0.5262], ["N", 0.326, 0.9921, 0.5277], ["N", 0.1705, 0.168, 0.5273], ["N", 0.334, 0.5087, 0.5266], ["N", 0.5105, 0.8378, 0.5252], ["N", 0.4999, 0.3359, 0.5259], ["N", 0.669, 0.6672, 0.5249], ["N", 0.8264, 0.9973, 0.5267], ["N", 0.6601, 0.1757, 0.5266], ["N", 0.8386, 0.5024, 0.5258], ["N", 0.0002, 0.8397, 0.5263], ["N", 0.9959, 0.3199, 0.5269], ["Ga", 0.1654, 0.6661, 0.4893], ["Ga", 0.3303, 0.9984, 0.4892], ["Ga", 0.1668, 0.1671, 0.4898], ["Ga", 0.3303, 0.5006, 0.4885], ["Ga", 0.5019, 0.8326, 0.4882], ["Ga", 0.5001, 0.3314, 0.4883], ["Ga", 0.6677, 0.669, 0.4873], ["Ga", 0.8324, 0.9999, 0.4897], ["Ga", 0.6679, 0.1693, 0.4888], ["Ga", 0.8344, 0.4988, 0.4884], ["Ga", 0.0023, 0.8367, 0.4887], ["Ga", 0.9993, 0.3304, 0.4897], ["N", 0.0, 0.5, 0.4763], ["N", 0.1667, 0.8333, 0.4763], ["N", 0.0, 0.0, 0.4763], ["N", 0.1667, 0.3333, 0.4763], ["N", 0.3333, 0.6667, 0.4763], ["N", 0.3333, 0.1667, 0.4763], ["N", 0.5, 0.5, 0.4763], ["N", 0.6667, 0.8333, 0.4763], ["N", 0.5, 0.0, 0.4763], ["N", 0.6667, 0.3333, 0.4763], ["N", 0.8333, 0.6667, 0.4763], ["N", 0.8333, 0.1667, 0.4763], ["Ga", 0.0, 0.5, 0.4387], ["Ga", 0.1667, 0.8333, 0.4387], ["Ga", 0.0, 0.0, 0.4387], ["Ga", 0.1667, 0.3333, 0.4387], ["Ga", 0.3333, 0.6667, 0.4387], ["Ga", 0.3333, 0.1667, 0.4387], ["Ga", 0.5, 0.5, 0.4387], ["Ga", 0.6667, 0.8333, 0.4387], ["Ga", 0.5, 0.0, 0.4387], ["Ga", 0.6667, 0.3333, 0.4387], ["Ga", 0.8333, 0.6667, 0.4387], ["Ga", 0.8333, 0.1667, 0.4387], ["N", 0.1667, 0.6667, 0.4265], ["N", 0.3333, 1.0, 0.4265], ["N", 0.1667, 0.1667, 0.4265], ["N", 0.3333, 0.5, 0.4265], ["N", 0.5, 0.8333, 0.4265], ["N", 0.5, 0.3333, 0.4265], ["N", 0.6667, 0.6667, 0.4265], ["N", 0.8333, 1.0, 0.4265], ["N", 0.6667, 0.1667, 0.4265], ["N", 0.8333, 0.5, 0.4265], ["N", 0.0, 0.8333, 0.4265], ["N", 1.0, 0.3333, 0.4265], ["Ga", 0.1667, 0.6667, 0.3889], ["Ga", 0.3333, 1.0, 0.3889], ["Ga", 0.1667, 0.1667, 0.3889], ["Ga", 0.3333, 0.5, 0.3889], ["Ga", 0.5, 0.8333, 0.3889], ["Ga", 0.5, 0.3333, 0.3889], ["Ga", 0.6667, 0.6667, 0.3889], ["Ga", 0.8333, 1.0, 0.3889], ["Ga", 0.6667, 0.1667, 0.3889], ["Ga", 0.8333, 0.5, 0.3889], ["Ga", 0.0, 0.8333, 0.3889], ["Ga", 1.0, 0.3333, 0.3889], ["N", 0.0, 0.5, 0.3766], ["N", 0.1667, 0.8333, 0.3766], ["N", 0.0, 0.0, 0.3766], ["N", 0.1667, 0.3333, 0.3766], ["N", 0.3333, 0.6667, 0.3766], ["N", 0.3333, 0.1667, 0.3766], ["N", 0.5, 0.5, 0.3766], ["N", 0.6667, 0.8333, 0.3766], ["N", 0.5, 0.0, 0.3766], ["N", 0.6667, 0.3333, 0.3766], ["N", 0.8333, 0.6667, 0.3766], ["N", 0.8333, 0.1667, 0.3766], ["Ga", 0.0, 0.5, 0.3391], ["Ga", 0.1667, 0.8333, 0.3391], ["Ga", 0.0, 0.0, 0.3391], ["Ga", 0.1667, 0.3333, 0.3391], ["Ga", 0.3333, 0.6667, 0.3391], ["Ga", 0.3333, 0.1667, 0.3391], ["Ga", 0.5, 0.5, 0.3391], ["Ga", 0.6667, 0.8333, 0.3391], ["Ga", 0.5, 0.0, 0.3391], ["Ga", 0.6667, 0.3333, 0.3391], ["Ga", 0.8333, 0.6667, 0.3391], ["Ga", 0.8333, 0.1667, 0.3391], ["N", 0.1667, 0.6667, 0.3268], ["N", 0.3333, 1.0, 0.3268], ["N", 0.1667, 0.1667, 0.3268], ["N", 0.3333, 0.5, 0.3268], ["N", 0.5, 0.8333, 0.3268], ["N", 0.5, 0.3333, 0.3268], ["N", 0.6667, 0.6667, 0.3268], ["N", 0.8333, 1.0, 0.3268], ["N", 0.6667, 0.1667, 0.3268], ["N", 0.8333, 0.5, 0.3268], ["N", 0.0, 0.8333, 0.3268], ["N", 1.0, 0.3333, 0.3268], ["H", 0.3333, 1.0, 0.3072], ["H", 0.1667, 0.1667, 0.3072], ["H", 0.3333, 0.5, 0.3072], ["H", 0.5, 0.8333, 0.3072], ["H", 0.6667, 0.6667, 0.3072], ["H", 0.6667, 0.1667, 0.3072], ["H", 0.8333, 0.5, 0.3072], ["H", 0.0, 0.8333, 0.3072], ["H", 1.0, 0.3333, 0.3072], ["Ga", 0.0007, 0.5093, 0.9971], ["Ga", 0.171, 0.8372, 0.9964], ["Ga", 0.0051, 0.0142, 0.0021], ["Ga", 0.1505, 0.319, 0.0038], ["Ga", 0.3286, 0.6622, 0.9973], ["Ga", 0.3401, 0.1685, 0.9976], ["Ga", 0.4997, 0.4957, 0.998], ["Ga", 0.6616, 0.8356, 0.9985], ["Ga", 0.5065, 0.0024, 0.0099], ["Ga", 0.671, 0.3257, 0.9991], ["Ga", 0.8296, 0.6779, 0.9958], ["Ga", 0.8469, 0.1632, 0.0026], ["N", 0.1677, 0.6703, 0.0113], ["N", 0.3371, 0.0026, 0.012], ["N", 0.177, 0.168, 0.014], ["N", 0.3261, 0.4919, 0.0105], ["N", 0.4941, 0.8278, 0.0132], ["N", 0.5054, 0.3318, 0.0116], ["N", 0.6612, 0.6679, 0.0111], ["N", 0.8307, 0.9929, 0.014], ["N", 0.679, 0.1652, 0.0143], ["N", 0.8315, 0.5061, 0.0099], ["N", 0.0043, 0.841, 0.0102], ["N", 0.9967, 0.3412, 0.0132], ["Ga", 0.1669, 0.6672, 0.0485], ["Ga", 0.3297, 1.0, 0.05], ["Ga", 0.1687, 0.1665, 0.0508], ["Ga", 0.3336, 0.4998, 0.0489], ["Ga", 0.4992, 0.8291, 0.0505], ["Ga", 0.5006, 0.3334, 0.0488], ["Ga", 0.6667, 0.6664, 0.0485], ["Ga", 0.8322, 0.998, 0.0507], ["Ga", 0.6705, 0.1698, 0.0514], ["Ga", 0.8336, 0.5021, 0.048], ["Ga", 0.0001, 0.8331, 0.0484], ["Ga", 0.9995, 0.336, 0.0506], ["N", 0.0, 0.5, 0.0621], ["N", 0.1667, 0.8333, 0.0621], ["N", 0.0, 0.0, 0.0621], ["N", 0.1667, 0.3333, 0.0621], ["N", 0.3333, 0.6667, 0.0621], ["N", 0.3333, 0.1667, 0.0621], ["N", 0.5, 0.5, 0.0621], ["N", 0.6667, 0.8333, 0.0621], ["N", 0.5, 0.0, 0.0621], ["N", 0.6667, 0.3333, 0.0621], ["N", 0.8333, 0.6667, 0.0621], ["N", 0.8333, 0.1667, 0.0621], ["Ga", 0.0, 0.5, 0.0997], ["Ga", 0.1667, 0.8333, 0.0997], ["Ga", 0.0, 0.0, 0.0997], ["Ga", 0.1667, 0.3333, 0.0997], ["Ga", 0.3333, 0.6667, 0.0997], ["Ga", 0.3333, 0.1667, 0.0997], ["Ga", 0.5, 0.5, 0.0997], ["Ga", 0.6667, 0.8333, 0.0997], ["Ga", 0.5, 0.0, 0.0997], ["Ga", 0.6667, 0.3333, 0.0997], ["Ga", 0.8333, 0.6667, 0.0997], ["Ga", 0.8333, 0.1667, 0.0997], ["N", 0.1667, 0.6667, 0.112], ["N", 0.3333, 1.0, 0.112], ["N", 0.1667, 0.1667, 0.112], ["N", 0.3333, 0.5, 0.112], ["N", 0.5, 0.8333, 0.112], ["N", 0.5, 0.3333, 0.112], ["N", 0.6667, 0.6667, 0.112], ["N", 0.8333, 1.0, 0.112], ["N", 0.6667, 0.1667, 0.112], ["N", 0.8333, 0.5, 0.112], ["N", 0.0, 0.8333, 0.112], ["N", 1.0, 0.3333, 0.112], ["Ga", 0.1667, 0.6667, 0.1495], ["Ga", 0.3333, 1.0, 0.1495], ["Ga", 0.1667, 0.1667, 0.1495], ["Ga", 0.3333, 0.5, 0.1495], ["Ga", 0.5, 0.8333, 0.1495], ["Ga", 0.5, 0.3333, 0.1495], ["Ga", 0.6667, 0.6667, 0.1495], ["Ga", 0.8333, 1.0, 0.1495], ["Ga", 0.6667, 0.1667, 0.1495], ["Ga", 0.8333, 0.5, 0.1495], ["Ga", 0.0, 0.8333, 0.1495], ["Ga", 1.0, 0.3333, 0.1495], ["N", 0.0, 0.5, 0.1618], ["N", 0.1667, 0.8333, 0.1618], ["N", 0.0, 0.0, 0.1618], ["N", 0.1667, 0.3333, 0.1618], ["N", 0.3333, 0.6667, 0.1618], ["N", 0.3333, 0.1667, 0.1618], ["N", 0.5, 0.5, 0.1618], ["N", 0.6667, 0.8333, 0.1618], ["N", 0.5, 0.0, 0.1618], ["N", 0.6667, 0.3333, 0.1618], ["N", 0.8333, 0.6667, 0.1618], ["N", 0.8333, 0.1667, 0.1618], ["Ga", 0.0, 0.5, 0.1994], ["Ga", 0.1667, 0.8333, 0.1994], ["Ga", 0.0, 0.0, 0.1994], ["Ga", 0.1667, 0.3333, 0.1994], ["Ga", 0.3333, 0.6667, 0.1994], ["Ga", 0.3333, 0.1667, 0.1994], ["Ga", 0.5, 0.5, 0.1994], ["Ga", 0.6667, 0.8333, 0.1994], ["Ga", 0.5, 0.0, 0.1994], ["Ga", 0.6667, 0.3333, 0.1994], ["Ga", 0.8333, 0.6667, 0.1994], ["Ga", 0.8333, 0.1667, 0.1994], ["N", 0.1667, 0.6667, 0.2116], ["N", 0.3333, 1.0, 0.2116], ["N", 0.1667, 0.1667, 0.2116], ["N", 0.3333, 0.5, 0.2116], ["N", 0.5, 0.8333, 0.2116], ["N", 0.5, 0.3333, 0.2116], ["N", 0.6667, 0.6667, 0.2116], ["N", 0.8333, 1.0, 0.2116], ["N", 0.6667, 0.1667, 0.2116], ["N", 0.8333, 0.5, 0.2116], ["N", 0.0, 0.8333, 0.2116], ["N", 1.0, 0.3333, 0.2116], ["H", 0.3333, 1.0, 0.2312], ["H", 0.1667, 0.1667, 0.2312], ["H", 0.3333, 0.5, 0.2312], ["H", 0.5, 0.8333, 0.2312], ["H", 0.6667, 0.6667, 0.2312], ["H", 0.6667, 0.1667, 0.2312], ["H", 0.8333, 0.5, 0.2312], ["H", 0.0, 0.8333, 0.2312], ["H", 1.0, 0.3333, 0.2312], ["O", 0.4507, 0.978, 0.6212], ["O", 0.9052, 0.9107, 0.8211], ["O", 0.4146, 0.9989, 0.9126], ["Sr", 0.1986, 0.9719, 0.712], ["O", 0.1074, 0.045, 0.7472], ["O", 0.5293, 0.9199, 0.8628], ["Sr", 0.0731, 0.3191, 0.8259], ["O", 0.0061, 0.5117, 0.9623], ["O", 0.3909, 0.3093, 0.9121], ["Sr", 0.7388, 0.9989, 0.8372], ["Ca", 0.5793, 0.3785, 0.8818], ["O", 0.387, 0.4262, 0.7387], ["Sr", 0.2098, 0.8052, 0.6244], ["Sr", 0.8516, 0.2913, 0.9393], ["O", 0.0428, 0.0059, 0.9086], ["Ca", 0.2591, 0.0628, 0.9222], ["O", 0.7141, 0.8839, 0.6332], ["Ca", 0.6254, 0.1091, 0.8884], ["Sr", 0.8354, 0.0799, 0.6618], ["O", 0.9906, 0.4512, 0.5729], ["O", 0.0905, 0.7877, 0.5752], ["Sr", 0.1861, 0.1327, 0.6542], ["Ca", 0.923, 0.4643, 0.882], ["Sr", 0.7474, 0.9011, 0.781], ["Ca", 0.5809, 0.1793, 0.7096], ["O", 0.3284, 0.1672, 0.9628], ["O", 0.374, 0.1052, 0.7933], ["O", 0.3885, 0.611, 0.6198], ["O", 0.5034, 0.4947, 0.8588], ["Sr", 0.4114, 0.9333, 0.7665], ["O", 0.2201, 0.8344, 0.6702], ["Ca", 0.7241, 0.3165, 0.829], ["O", 0.7209, 0.7626, 0.7424], ["Sr", 0.9758, 0.2224, 0.5961], ["Sr", 0.4541, 0.6814, 0.8549], ["O", 0.6713, 0.3394, 0.7399], ["Sr", 0.5708, 0.6553, 0.6539], ["O", 0.6562, 0.8879, 0.9657], ["Ca", 0.5527, 0.3334, 0.9421], ["O", 0.1831, 0.7921, 0.7883], ["O", 0.8686, 0.1112, 0.7502], ["O", 0.6766, 0.181, 0.6704], ["Ca", 0.4863, 0.6519, 0.7301], ["O", 0.9844, 0.0201, 0.5748], ["O", 0.6236, 0.4181, 0.8056], ["Sr", 0.6659, 0.3993, 0.654], ["O", 0.4164, 0.9619, 0.7204], ["O", 0.2101, 0.8755, 0.8523], ["O", 0.729, 0.3636, 0.9098], ["Ca", 0.2972, 0.406, 0.885], ["O", 0.069, 0.5579, 0.6238], ["Ca", 0.9767, 0.1734, 0.8899], ["O", 0.4917, 0.4798, 0.9632], ["O", 0.8627, 0.2406, 0.8595], ["Sr", 0.1275, 0.9795, 0.7897], ["O", 0.0515, 0.6966, 0.7217], ["Sr", 0.4272, 0.3954, 0.6951], ["Sr", 0.4505, 0.4406, 0.599], ["Ca", 0.5347, 0.8328, 0.6032], ["O", 0.0515, 0.242, 0.6406], ["O", 0.7813, 0.0788, 0.9153], ["Sr", 0.8032, 0.2632, 0.7682], ["O", 0.8343, 0.7256, 0.962], ["Sr", 0.7903, 0.5884, 0.7275], ["Sr", 0.139, 0.2789, 0.7558], ["Ca", 0.1622, 0.0082, 0.5895], ["O", 0.3774, 0.6341, 0.9036], ["O", 0.3812, 0.6081, 0.688], ["O", 0.2248, 0.5588, 0.8378], ["O", 0.6818, 0.5567, 0.686], ["Ca", 0.4465, 0.018, 0.6638], ["O", 0.0064, 0.1662, 0.9765], ["Ca", 0.2724, 0.7374, 0.7052], ["Sr", 0.1994, 0.4899, 0.6518], ["Sr", 0.4545, 0.9381, 0.9521], ["O", 0.6796, 0.0976, 0.8029], ["O", 0.6559, 0.2508, 0.9673], ["O", 0.0978, 0.353, 0.9161], ["Sr", 0.4826, 0.3213, 0.7687], ["Sr", 0.5716, 0.1642, 0.593], ["Ca", 0.1912, 0.5755, 0.9297], ["O", 0.3573, 0.7512, 0.5713], ["Ca", 0.9034, 0.9667, 0.7265], ["O", 0.0854, 0.6569, 0.9053], ["Ca", 0.3018, 0.815, 0.8855], ["O", 0.1568, 0.2174, 0.8592], ["O", 0.3707, 0.1722, 0.5745], ["Ca", 0.9049, 0.5604, 0.597], ["O", 0.3328, 0.6909, 0.7509], ["Sr", 0.2482, 0.3225, 0.9467], ["O", 0.6805, 0.4042, 0.5748], ["O", 0.8504, 0.532, 0.8488], ["Ca", 0.2073, 0.556, 0.5914], ["Ca", 0.8368, 0.8316, 0.6062], ["O", 0.7859, 0.6217, 0.6266], ["O", 0.5419, 0.2107, 0.8552], ["Ca", 0.9981, 0.696, 0.941], ["Sr", 0.8779, 0.9719, 0.9419], ["O", 0.2114, 0.362, 0.5752], ["Sr", 0.0609, 0.9626, 0.8612], ["O", 0.0718, 0.9279, 0.627], ["O", 0.3522, 0.6708, 0.9628], ["Sr", 0.3883, 0.2877, 0.8289], ["O", 0.254, 0.3243, 0.7966], ["O", 0.7459, 0.1171, 0.5736], ["O", 0.441, 0.3789, 0.6422], ["O", 0.9893, 0.9832, 0.6852], ["O", 0.39, 0.1676, 0.6859], ["Sr", 0.3367, 0.5759, 0.7929], ["Sr", 0.9537, 0.7653, 0.6648], ["Sr", 0.4291, 0.0, 0.8292], ["Sr", 0.7113, 0.628, 0.8274], ["O", 0.6587, 0.769, 0.5746], ["O", 0.195, 0.8502, 0.9619], ["Sr", 0.5431, 0.6787, 0.9378], ["Ca", 0.1079, 0.6275, 0.7592], ["O", 0.0384, 0.431, 0.783], ["Sr", 0.0859, 0.6628, 0.8273], ["O", 0.5673, 0.7466, 0.812]]}, "definitions": "The barrier for holes is the channel's valence edge less the insulator's, and that for electrons is the insulator's conduction edge less the channel's. By our own rule, the glass's valence edge passes over one filled level for every 20 anions, which in oxides usually puts it 0.2 to 0.7 eV under the highest, and with nitrogen can put it further. Its conduction edge passes over up to as many empty levels that are spread over fewer than ten atoms.", "run_times": ["r²SCAN and HSE06 on the channel's crystal (4 atoms): 11 s on 16 vCPUs (Intel Xeon).", "melt, quench and vibrations of the glass with PET-MAD, 6 runs (104 atoms): 2,603 to 2,677 s each on 4 vCPUs (AMD EPYC).", "r²SCAN relaxation of the glass in the DFT code, 6 runs (104 atoms): 153 to 1,244 s each on 16 vCPUs (AMD EPYC, Intel Xeon).", "levels of the glass in the DFT code, once with HSE06 and twice with dielectric-dependent PBE0, 6 runs (104 atoms): 295 to 1,127 s each on 16 vCPUs (AMD EPYC, Intel Xeon).", "melt and quench of the insulator on the channel with PET-MAD, 10 runs (287 atoms): 1,364 to 3,311 s each on 16 vCPUs (AMD EPYC).", "r²SCAN relaxation of the stack in the DFT code, 10 runs (377 atoms): 478 to 1,811 s each on 16 vCPUs (AMD EPYC, Intel Xeon)."]}